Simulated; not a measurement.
{"formula": "Ca2SiO4", "space_group": "P2_1/m", "property": "spin–orbit splittings at the band edges", "method": {"name": "r²SCAN with spin–orbit coupling", "program": "dft", "known_error": "In our tests on 11 semiconductors with no atom heavier than tellurium, r²SCAN's split-off energies were typically 5% under the measured ones (in Carrier and Wei, arXiv:cond-mat/0403409), while its gaps are usually too narrow, and its spin splittings have had only one test against measurement (Sakano et al., arXiv:1205.3005)."}, "notes": ["The bands, and so the gap, were made self-consistent with spin–orbit coupling, with no atom moved.", "The crystal has an inversion, which with time reversal keeps every level twofold, so no band's spins are split.", "Coordinates of k are in the reciprocal axes of the conventional cell.", "The remaining notes are on the crystal's structure and ground state.", "The gap in r²SCAN is typically 20 to 30% too narrow, by our tests."], "values": {"r²SCAN_gap_without_the_coupling_eV": 5.44, "r²SCAN_gap_with_the_coupling_eV": 5.44, "valence_top_at": "near k = (0.42, 0, −0.42)", "conduction_bottom_at": "Γ", "valence_spin_splitting_meV": 0, "valence_spin_splitting_coefficient_α_eV_Å": 0, "conduction_spin_splitting_meV": 0, "conduction_spin_splitting_coefficient_α_eV_Å": 0}, "structure": {"cell": {"a": 5.363, "b": 5.573, "c": 6.421, "beta": 108.7}, "sites": [["Ca", "2e", 0.1833, 0.25, 0.0307], ["Ca", "2e", 0.2875, 0.25, 0.5707], ["Si", "2e", 0.7453, 0.25, 0.1982], ["O", "2e", 0.5482, 0.25, 0.3452], ["O", "2e", 0.5787, 0.25, 0.9368], ["O", "4f", 0.0513, 0.5217, 0.7463]], "relaxed_in": "r²SCAN", "starting_structure": "a calculated one from the Open Quantum Materials Database"}, "ground_state": {"method": "r²SCAN", "program": "dft", "energy_above_hull_meV_per_atom": 77, "magnetic_order": "none"}, "notes_on_the_results": {"notes": ["Without the coupling, neither edge is a threefold level that lies clear of the other bands, so no split-off energy is given.", "The remaining notes are on the crystal's structure and ground state.", "The crystal lies 77 meV per atom above another structure of this formula, a measured one (COD 9014595) in space group Pnma."]}, "run_times": {"this_property": ["r²SCAN+SOC single point with band energies (14 atoms, 48 k-points, with a search for the band edges over many further k-points): 9 s on 16 vCPUs (AMD EPYC)."]}}